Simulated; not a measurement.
{"formula": "K3Ag(SCN)4", "space_group": "P2_1/c", "property": "refractive index and optical absorption", "method": {"name": "r²SCAN by independent particles, moved to HSE06's gap, without excitons, local fields, phonons or spin–orbit coupling", "program": "dft", "known_error": "In our tests on 54 crystals with direct gaps over 1.2 eV, it missed the refractive index measured below the gap by 3% on average, while Abbe numbers were about a quarter too high, and absorption near the edge was often only half the measured."}, "notes": ["Local fields, which are strong in a molecule or a molecular ion, would lower the index most along its bonds, and can halve the birefringence.", "The remaining notes are on the crystal's structure and ground state.", "r²SCAN puts Cu's and Ag's filled d levels too high, so such a compound's gap is typically 0.6 to 1.1 eV too narrow, and can close."], "values": {"refractive_index_at_long_wavelengths": 1.79, "electronic_permittivity": 3.2, "refractive_index_at_589_nm": 1.83, "refractive_index_at_589_nm_by_polarisation": {"at 6° from c": 1.67, "nearly perpendicular to the bc plane": 1.9, "along b": 1.92}, "birefringence_at_long_wavelengths": 0.226, "birefringence_at_589_nm": 0.252, "abbe_number": 25, "onset_of_direct_absorption_at_1_per_μm_eV": 4.97, "onset_above_band_gap_eV": 0.13, "onset_of_direct_absorption_at_10_per_μm_eV": 5.1, "direct_absorption_at_589_nm_per_μm": 0, "efficiency_of_an_ideal_solar_cell_0.5_μm_thick_by_direct_absorption_percent": 0.0}, "structure": {"cell": {"a": 14.398, "b": 12.788, "c": 7.824, "beta": 103.27}, "sites": [["K", "4e", 0.0199, 0.243, 0.0922], ["K", "4e", 0.1974, 0.0091, 0.8444], ["K", "4e", 0.4744, 0.7473, 0.9665], ["Ag", "4e", 0.277, 0.5136, 0.8666], ["C", "4e", 0.0404, 0.5285, 0.7596], ["C", "4e", 0.1889, 0.748, 0.6955], ["C", "4e", 0.2754, 0.226, 0.2091], ["C", "4e", 0.4426, 0.0314, 0.7334], ["N", "4e", 0.0122, 0.0868, 0.8303], ["N", "4e", 0.1266, 0.6973, 0.2149], ["N", "4e", 0.2195, 0.2072, 0.707], ["N", "4e", 0.493, 0.1032, 0.7766], ["S", "4e", 0.1122, 0.0543, 0.386], ["S", "4e", 0.2773, 0.6737, 0.667], ["S", "4e", 0.3537, 0.1315, 0.2119], ["S", "4e", 0.3726, 0.5706, 0.1761]], "relaxed_in": "r²SCAN", "starting_structure": "a measured one from the Crystallography Open Database"}, "ground_state": {"method": "r²SCAN", "program": "dft", "energy_above_hull_meV_per_atom": 108, "magnetic_order": "none"}, "notes_on_the_results": {"notes": ["Every transition is moved up by 0.75 eV, which makes the least direct gap 4.83 eV, as in HSE06. That is also its band gap.", "The transition across r²SCAN's least direct gap, at Γ, is weak: its Kane energy 2|p|²/m is 0.02 eV, as a mean over polarisations. The first transition at that point whose mean Kane energy is 1 eV or more lies 0.40 eV higher.", "The polarisations' onsets lie close together: their spread, from where one reaches 1 per μm to where all do, is 0.03 eV.", "Up to 12 eV, the mean ε₂, smoothed by 0.1 eV, has peaks of 2.4 at 5.3 eV, 5.4 at 6.2 eV and 2.7 at 9.9 eV.", "The onsets share the error of HSE06's gap. In our tests on crystals other than halides to which it gave 4 to 6 eV, HSE06 missed 14 measured band gaps by 0.4 eV on average, nearly always too narrow, and 28 edges of absorption by as much, either way."]}, "run_times": {"this_property": ["HSE06 single point with band energies (64 atoms, 4 k-points, bands at 6 k-points): 62 s on 32 vCPUs (AMD EPYC).", "r²SCAN single point with independent-particle optics (64 atoms, 16 k-points, 8-point k-mesh for the optics, 473 bands, k·p interpolation between the k-points): 5.7 min on 4 vCPUs (Intel Xeon 6975P-C).", "r²SCAN single point with independent-particle optics (64 atoms, 16 k-points, 1 k-point for the optics, 134 empty bands): 2.5 min on 4 vCPUs (AMD EPYC 9R45).", "Together these used 66 vCPU-minutes."]}}